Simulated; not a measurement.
{"formula": "C7H5CuN5O3", "space_group": "P-1", "property": "effective masses", "method": {"name": "r²SCAN+rVV10 without spin–orbit coupling or phonons, as the bare bands' conductivity masses, averaged over each edge's carriers at 300 K", "program": "The DFT code and BoltzTraP2 26.3.1"}, "notes": ["A carrier's mass is the harmonic mean over directions.", "The distance to the next band is the least at one k-point, among the states within 0.1 eV of the edge.", "The moments are held in their order, which a real crystal may have lost at 300 K. Another order, even of nearly the same energy, can halve or double a heavy mass.", "Values are capped at 50 mₑ. A heavier mass is only rough, and the interpolation's noise can make it far too light.", "Coordinates of k are in the reciprocal axes of the conventional cell.", "The remaining notes are on the crystal's structure and ground state.", "r²SCAN binds monovalent Cu in oxides too weakly against divalent Cu and the metal, by about 0.1 eV for each Cu atom in our test against measurement. So it makes Cu₂O unstable against CuO and Cu, though the real one is stable.", "Without a U, the gap in r²SCAN+rVV10 of a compound with moments on an open d shell can be several times too narrow.", "r²SCAN+rVV10 can choose the wrong magnetic order, or give one to a crystal that really has none."], "caution": "Some of these results are doubtful; see the notes after them.", "structure": {"cell": {"a": 6.432, "b": 7.985, "c": 9.587, "alpha": 88.99, "beta": 73.14, "gamma": 67.84}, "sites": [["Cu", "2i", 0.2417, 0.208, 0.2061], ["C", "2i", 0.1038, 0.9238, 0.6653], ["C", "2i", 0.1282, 0.9196, 0.319], ["C", "2i", 0.1415, 0.5791, 0.0844], ["C", "2i", 0.2887, 0.7772, 0.9631], ["C", "2i", 0.3423, 0.6342, 0.3585], ["C", "2i", 0.4498, 0.344, 0.7127], ["C", "2i", 0.4683, 0.1785, 0.7665], ["O", "2i", 0.0843, 0.78, 0.7172], ["O", "2i", 0.2588, 0.2809, 0.4237], ["O", "2i", 0.2883, 0.9443, 0.6037], ["N", "2i", 0.1173, 0.736, 0.0391], ["N", "2i", 0.1309, 0.7662, 0.3737], ["N", "2i", 0.1385, 0.4445, 0.1326], ["N", "2i", 0.3195, 0.9525, 0.25], ["N", "2i", 0.43, 0.8317, 0.8984], ["H", "2i", 0.1437, 0.2542, 0.5034], ["H", "2i", 0.2804, 0.4524, 0.7244], ["H", "2i", 0.3407, 0.5088, 0.4035], ["H", "2i", 0.3174, 0.1468, 0.8226], ["H", "2i", 0.4162, 0.1985, 0.4252]], "relaxed_in": "r²SCAN+rVV10", "starting_structure": "a measured one from the Crystallography Open Database"}, "values": {"electron_mass_mₑ": "over 50", "electron_masses_by_direction_mₑ": {"along [1−10]": 50, "at 26° from [11−1]": "over 50", "at 18° from c": "over 50"}, "electron_density_of_states_mass_mₑ": 24, "effective_density_of_conduction_states_at_300_K_per_cm3": 3e+21, "conduction_bottom_at": "zone-boundary point k = (0.5, 0, 0)", "distance_to_the_next_conduction_band_of_its_spin_eV": 1.03, "hole_mass_mₑ": 9.1, "hole_masses_by_direction_mₑ": {"at 11° from b": 5.0, "at 12° from [101]": 14, "at 30° from the normal to the bc plane": 17}, "hole_density_of_states_mass_mₑ": 6.3, "effective_density_of_valence_states_at_300_K_per_cm3": 3.9e+20, "valence_top_at": "zone-boundary point k = (0, 0.5, 0)", "distance_to_the_next_valence_band_of_its_spin_eV": 0.11}, "ground_state": {"method": "r²SCAN+rVV10", "program": "dft", "energy_above_hull_meV_per_atom": 256, "magnetic_order": "antiferromagnetic", "kind_of_order_is_decided_in_this_method": false}, "notes_on_the_results": {"notes": ["The conduction band comes within 0.02 eV of its bottom at the zone-boundary point k = (0, 0.5, 0) too.", "Electrons, whose edge lies at the zone-boundary point k = (0.5, 0, 0): 49.6 mₑ along [1−10], 4400 at 26° from [11−1] and 20000 at 18° from c, with a harmonic mean of 150. Their band comes within 0.02 eV of that edge at the zone-boundary point k = (0, 0.5, 0), where the gap counts as direct. Their density-of-states mass, with all bands and valleys, is 24.3 mₑ. At the edge's own wavevector, the next band of its spin lies 1.07 eV higher. Among the states within 0.1 eV of the edge, that vertical distance falls to about 1.03 eV.", "The gap of these bands, 1.68 eV, is well under HSE06's, 4.02, but HSE06 can overstate the gaps of such compounds, so either may be the nearer.", "The remaining notes are on the crystal's structure and ground state.", "Its volume ends 7% smaller than in the measured structure from which it began. The calculation leaves out thermal and zero-point expansion.", "The magnetic order is undecided, since the lowest states are too close to rank with confidence.", "The gap depends on the order: in r²SCAN+rVV10 and on the same k-points, another state, with a net moment of 1.0 μB per formula unit, has a gap that is 0.12 eV narrower."], "on_the_method": {"known_error": "We have no test on magnets or on crystals of molecules or on bands as narrow as its electrons' and holes', whose masses depend strongly on the functional, and whose real carriers often hop as small polarons."}}, "run_times": {"this_property": ["r²SCAN+rVV10 single point with band energies, 5 runs (42 atoms, 90 k-points, spin-polarised): from 73 s (bands at 71 k-points) to 3.7 min (bands at 320 k-points) on 16 vCPUs, summing to 13 min.", "BoltzTraP2, band interpolation and Boltzmann transport (42 atoms, 8 bands, 195 irreducible k-points): 4 s on 4 vCPUs (AMD EPYC).", "Together these used 3.5 vCPU-hours."]}}